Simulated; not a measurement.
{"formula": "Sc4RhPt2Zn", "space_group": "R-3m", "property": "surface energy and work function", "of": {"face": "(0 1 -1 2)", "terminations": ["RhZn, with 2 Sc at 0.94 Å beneath it as cut", "2 Sc, with 2 Pt at 0.95 Å beneath it as cut"]}, "method": {"name": "r²SCAN on a slab", "program": "dft", "known_error": "In our r²SCAN tests, work functions were 0.2 eV too low on average and up to 0.7 (37 faces of 16 crystals), and five elements' mean surface energies within 21% of measurement; compounds' are untested."}, "notes": ["The surface stress is rough: in our test on one face of a metal, it went from 0.8 to 1.9 N/m with the mesh and the thickness.", "The cut breaks 16.1 Sc–Sc (3.23 to 3.34 Å), 10.8 Sc–Pt (2.81 to 2.85 Å), 10.8 Sc–Rh (2.79 to 2.82 Å), 10.8 Sc–Zn (2.85 to 2.89 Å), 8.1 Pt–Zn (3.27 Å) and 8.1 Rh–Pt (3.28 Å) bonds per nm², for the two new faces together.", "The slab's two sides differ, so its energy and stress are their means, and any pair of numbers is in the order of the terminations.", "The slab is bare and stoichiometric. A learned potential (PET-OMat) chose its cut and starting positions, from which r²SCAN relaxed it, with its middle held. A reconstruction may have been missed, and no other thickness was tried.", "The values leave out spin–orbit coupling."], "structure": {"cell": {"a": 4.623, "c": 22.758}, "sites": [["Sc", "6c", 0, 0, 0.1227], ["Sc", "6c", 0, 0, 0.3731], ["Rh", "3a", 0, 0, 0], ["Pt", "6c", 0, 0, 0.2499], ["Zn", "3b", 0, 0, 0.5]], "relaxed_in": "r²SCAN", "starting_structure": "a calculated one from the Alexandria database", "slab": {"atoms": 24, "thickness_A": 11.3, "surface_cell": {"a": 4.62, "b": 8.04, "gamma": 90.0}}}, "values": {"mean_surface_energy_J_per_m2": 1.55, "work_function_eV": [3.88, 2.73], "mean_tensile_surface_stress_averaged_over_directions_N_per_m": 1.7, "outer_atoms_move_out_from_slab_middle_A": [{"Rh": -0.45, "Zn": -0.17}, {"Sc": -0.09}]}, "ground_state": {"method": "r²SCAN", "program": "dft", "energy_above_hull_meV_per_atom": 9, "magnetic_order": "none"}, "notes_on_the_results": {"notes": ["Another cut of this face gives 1.53 J/m², as the mean of its two sides.", "Another cut of this face gives 1.52 J/m²."]}, "run_times": {"this_property": ["The learned potential PET-OMat, first guess at the structure, which DFT may not use (8 atoms): 11 s on 4 vCPUs (AMD EPYC).", "The learned potential PET-OMat, screening and relaxations of candidate slabs, 3 runs (at most 112 atoms): from 55 s (1 face) to 4.8 min (15 faces) on 16 vCPUs, summing to 6.7 min.", "r²SCAN relaxation in a fixed cell, 7 runs (cell with vacuum): from 20 s (16 atoms, 64 k-points, 5 steps) to 4.2 min (48 atoms, 20 k-points, 5 steps) on 16 vCPUs (Intel Xeon), summing to 11 min.", "r²SCAN single point, 3 runs: from 53 s (16 atoms, 144 k-points, cell with vacuum) to 2.1 min (8 atoms, 1,428 k-points) on 4 vCPUs (Intel Xeon), summing to 4.1 min.", "r²SCAN single point, 10 runs: from 19 s (24 atoms, 84 k-points, cell with vacuum) to 4.5 min (48 atoms, 42 k-points, cell with vacuum) on 16 vCPUs, summing to 17 min.", "Together these used 9.8 vCPU-hours.", "These runs were for 7 cuts of its faces together."]}}